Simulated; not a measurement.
{"material": "amorphous Al₇₉Hf₁₆Ta₅ oxide", "nominal_atomic_percent": {"Al": 30.04, "Hf": 6.08, "O": 61.98, "Ta": 1.9}, "how_its_cells_were_made": "The learned potential PET-MAD-S 1.6 cooled 6 melts of about 100 atoms (starting temperature 3200 to 3600 K) at 70 to 78 K/ps, with its pressure corrected to DFT's, to 45% of their starting temperature, and then to 300 K in a few ps. VASP, in r²SCAN+rVV10 without spin, then relaxed each glass's atoms and volume at 0 K. Springs kept the hot anions from pairing. So fast a quench leaves more disorder than a real glass has, and the composition may really crystallise or unmix.", "cell": "Number 2 of 6. One cell's values scatter about the glass's.", "atoms_in_the_cell": {"Al": 30, "Hf": 6, "O": 62, "Ta": 2}, "structure": {"method": "A learned potential's quench, last relaxed in r²SCAN+rVV10 by our DFT code.", "cubic_cell_side_angstrom": 10.273, "positions_angstrom": {"Al": [[10.23, 2.78, 0.6], [7.96, 1.51, 3.27], [9.13, 3.74, 3.05], [1.59, 5.0, 9.58], [9.4, 1.34, 5.63], [5.74, 1.0, 5.49], [7.47, 1.01, 0.01], [1.95, 2.07, 8.44], [8.92, 5.71, 8.64], [4.81, 2.11, 10.27], [1.03, 8.86, 2.06], [2.04, 4.5, 6.5], [1.92, 7.03, 7.07], [7.55, 3.93, 0.67], [6.35, 9.58, 2.04], [6.25, 3.48, 3.83], [1.02, 1.66, 3.08], [9.8, 7.15, 0.54], [4.86, 3.63, 6.45], [3.44, 0.42, 2.48], [1.56, 9.16, 9.59], [7.3, 8.57, 9.23], [4.63, 5.47, 0.21], [2.61, 6.79, 1.89], [8.52, 8.86, 4.16], [3.96, 5.53, 4.25], [9.44, 0.78, 8.4], [5.13, 7.18, 7.58], [1.1, 9.58, 6.88], [2.55, 1.56, 5.36]], "Hf": [[7.36, 3.3, 7.72], [7.78, 5.83, 5.47], [3.13, 3.63, 2.11], [4.59, 0.26, 7.85], [4.48, 8.55, 0.06], [0.47, 6.83, 4.05]], "O": [[5.5, 3.99, 7.99], [5.51, 0.4, 9.91], [9.62, 1.93, 2.49], [4.73, 4.2, 3.37], [6.4, 6.6, 6.58], [1.7, 0.25, 2.14], [4.05, 1.79, 1.62], [4.29, 2.04, 5.91], [2.52, 8.26, 0.71], [4.32, 3.77, 0.38], [5.74, 8.7, 8.36], [6.81, 5.67, 3.64], [2.34, 8.09, 3.28], [8.28, 0.25, 4.58], [6.45, 3.91, 5.59], [3.67, 4.75, 5.82], [6.2, 1.66, 3.95], [4.58, 6.8, 1.57], [3.28, 9.5, 9.07], [4.62, 9.5, 1.97], [4.64, 6.68, 9.23], [2.21, 5.45, 8.01], [4.47, 7.21, 4.39], [8.43, 6.79, 1.61], [6.62, 2.56, 10.14], [6.39, 5.31, 0.81], [10.02, 8.72, 3.29], [2.66, 5.44, 0.63], [0.13, 8.85, 0.42], [7.38, 3.32, 2.48], [2.53, 5.49, 3.22], [8.07, 10.09, 9.08], [6.56, 8.4, 0.65], [6.34, 1.39, 7.17], [9.13, 1.75, 9.98], [1.38, 2.87, 1.65], [6.99, 8.47, 3.24], [7.44, 0.59, 1.76], [9.76, 10.16, 6.8], [1.16, 8.23, 8.11], [0.99, 0.55, 8.8], [9.0, 2.13, 7.25], [9.55, 5.22, 3.91], [3.66, 1.87, 8.83], [8.68, 2.73, 4.56], [0.74, 6.87, 1.92], [1.1, 3.3, 9.44], [9.28, 4.13, 1.24], [3.39, 0.15, 4.21], [2.51, 2.52, 3.79], [5.07, 9.66, 5.89], [2.65, 0.19, 6.67], [8.92, 7.45, 5.15], [0.12, 5.93, 9.62], [0.76, 1.18, 4.84], [8.39, 7.26, 9.19], [8.06, 4.36, 9.28], [3.6, 7.6, 6.8], [1.23, 5.89, 5.79], [1.88, 2.79, 6.78], [8.69, 4.99, 7.03], [1.55, 8.33, 5.61]], "Ta": [[6.69, 6.72, 2.1], [3.45, 8.66, 5.01]]}}, "density": {"method": "The volume that VASP's r²SCAN+rVV10 gave after the learned potential's quench.", "known_error": "It was 4% from the measured density (root mean square) in 45 oxide glasses and dense films.", "g_per_cm3": 4.95}, "thermal_conductivity": {"method": "Calculated by the harmonic theory of Allen and Feldman, in r²SCAN+rVV10 without spin, by our plane-wave PAW DFT code. That relaxed the cell's atoms again at its volume, to 0.003 eV/Å, and found its force constants by perturbation theory, at 500 eV and Γ. They were interpolated to 4×4×4 wavevectors, with the long-ranged forces of the Born charges. A mode's diffusivity sums its couplings to the others by the heat flux, and we gave that sum's delta function a Gaussian's standard deviation of 1.5 meV, which is four spacings of the lower half of the modes. The modes have Bose–Einstein statistics, and the structure is frozen at every temperature. Anharmonicity, the long free paths of sound waves, any electrons' heat and a film's interfaces are left out.", "known_error": "It usually reads low, and it failed its check on films. For about 55 bulk oxide glasses at room temperature, it gave a median 0.8 of the measured value, and 0.65 to 1.1 for eight in ten. About a quarter of those were measured as diffusivities, which we multiplied by our own heat capacities. For 19 oxide and nitride films the median was 0.8 too, but that range was 0.5 to 1.6, and it predicted the changes between one laboratory's films no better than assuming none. In–Zn and In–Ga–Zn oxides read 0.45 to 0.75, and no oxide of Hf or Zr could be checked. Other temperatures are nearly unchecked, and the cold values can be much lower still, as Si₃N₄'s was at 100 K.", "at_300_k_w_per_m_k": 1.1, "along_x_y_and_z_at_300_k_w_per_m_k": [1.09, 1.09, 1.11], "by_temperature_w_per_m_k": {"100 K": 0.4, "150 K": 0.642, "200 K": 0.839, "250 K": 0.989, "300 K": 1.1, "400 K": 1.25, "500 K": 1.33, "600 K": 1.39}}, "dielectric_response": {"method": "Perturbation theory in r²SCAN+rVV10 by our DFT code, on a shifted 2×2×2 mesh, with the ions' part from the harmonic modes at Γ. One soft mode can dominate that part in a cell.", "known_error": "These weren't themselves checked against measurements. In 356 oxide cells both constants were a median 2% above those of a method in VASP, whose static constant erred by about 25% against measured oxides. That one was 1.6 to 1.8 times too high for five of nine films with much La or Zr, and only 0.4 to 0.6 of the four highest measured constants, those of Nb₂O₅, SrTa₂O₆, LaLuO₃ and a bismuth borate.", "electronic_dielectric_constant": 3.26, "static_dielectric_constant": 13.1, "mean_born_charges_e": {"Al": 2.87, "Hf": 4.59, "O": -2.0, "Ta": 5.2}}, "run_times": ["r²SCAN+rVV10 relaxation, perturbation theory with a field and Allen–Feldman sums in our DFT code (100 atoms): 384 s on 16 vCPUs (AMD EPYC)."]}